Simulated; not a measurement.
{"formula": "Sc2Fe2GeSiC", "space_group": "Cm", "property": "magnetic ground state among collinear orders", "method": {"name": "r²SCAN", "program": "dft", "known_error": "On metals of V to Ni other than oxides and halides in our tests, it told rightly whether a magnet has a net moment or is an antiferromagnet in 82 of 96, made strong magnets' net moments 14% too large on average, and gave moments to 13 of 22 that have no magnetic order. Its competing phases and elements may have used any of our builds. Put on one zero, their energies agreed within 0.13 meV per atom in nine of ten, but about one magnetic run in fifty ended in another state."}, "notes": ["The moments are spins alone, and a site's is that within a sphere whose radius is about 0.4 of its atom's shortest bond.", "A label such as Fe1 counts that element's sites, in the structure's order.", "r²SCAN puts the magnetic metals Cr, Fe and Co too low in energy beside many of their compounds, so one that has been made can seem unstable, most of all where that element is among its competing phases.", "Plain r²SCAN's moments in the antiferromagnetic metals that we tested were about right where the measured ones are large, but 1 to 2 μB too high where those are about 2 μB or less. Plain r²SCAN also gives moments, small or large, to many metals that have no magnetic order."], "caution": "Some of these results are doubtful; see the notes after them.", "structure": {"cell": {"a": 10.317, "b": 3.58, "c": 6.657, "beta": 125.09}, "sites": [["Sc", "2a", 0, 0, 0], ["Sc", "2a", 0.1275, 0, 0.56], ["Fe", "2a", 0.359, 0, 0.1916], ["Fe", "2a", 0.7629, 0, 0.3525], ["Ge", "2a", 0.4238, 0, 0.6184], ["Si", "2a", 0.707, 0, 0.9456], ["C", "2a", 0.5623, 0, 0.2775]], "relaxed_in": "r²SCAN", "starting_structure": "a calculated one from the Open Quantum Materials Database"}, "values": {"magnetic_order": "antiferromagnetic", "kind_of_order_is_decided_in_this_method": true, "net_moment_μB_per_formula_unit": 0.0, "site_moments_μB": {"Fe1": [2.0, -2.0], "Fe2": [2.1, -2.1], "Ge": [0.04, -0.04], "Si": [0.04, -0.04]}, "list_of_orders": [{"order": "spins opposed in half of the Fe1–Fe2 pairs at 2.65 Å, all at 3.59 Å and 1/3 at 5.24 Å", "energy_meV_per_magnetic_atom": -145}, {"order": "the ground state's order (spins opposed in none of the Fe1–Fe2 pairs at 2.65 Å, all at 3.59 Å and 2/3 at 5.24 Å)", "energy_meV_per_magnetic_atom": -138}, {"order": "spins opposed in half of the Fe1–Fe2 pairs at 2.65 Å, all at 3.59 Å and 2/3 at 5.24 Å", "energy_meV_per_magnetic_atom": -132}, {"order": "spins opposed in none of the Fe1–Fe2 pairs at 2.65 Å, all at 3.59 Å and 1/3 at 5.24 Å", "energy_meV_per_magnetic_atom": -131}, {"order": "spins opposed in all of the Fe1–Fe2 pairs at 2.65 Å, all at 3.59 Å and all at 5.24 Å (1.6 μB on Fe)", "energy_meV_per_magnetic_atom": -65}, {"order": "parallel spins (1.2 to 1.5 μB on Fe)", "energy_meV_per_magnetic_atom": 0}]}, "ground_state": {"method": "r²SCAN", "program": "dft", "energy_above_hull_meV_per_atom": 9}, "notes_on_the_results": {"notes": ["By their coarse meshes of k-points, the list's energies can be several meV off.", "Spins are parallel out to 3.58 Å, and opposed in all of the Fe1–Fe2 pairs at 3.66 Å and in all at 5.12 Å.", "This is the lowest state found from 29 collinear starts. The list's distances and energies, per Fe, are from rougher runs with fewer k-points, on one structure from earlier in the search, far from the final one. With the two compared states relaxed and with the full k-points, this state lies 72 meV per Fe below the state that parallel spins led to. The order that is lowest in the list ends 31 meV per Fe above this one. Some spins of a parallel start turned over by themselves, so there is no relaxed parallel state to compare with. The list leaves out further states, from −53 up.", "By our own fit to the orders' energies, the couplings compete. So a non-collinear order, which this search leaves out, may be lower."]}}